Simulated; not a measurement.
{"formula": "LaYMg3", "space_group": "Imma", "property": "relaxed structure and formation energy", "method": {"name": "r²SCAN", "program": "dft", "known_error": "On alloys and other crystals with few anions or none in our tests, it missed measured formation enthalpies by 0.05 eV per atom and volumes by 1.5% on average. Its competing phases and elements may have used any of our builds. Put on one zero, their energies agreed within 0.13 meV per atom in nine of ten, but about one magnetic run in fifty ended in another state."}, "notes": ["A learned potential took the relaxation's first steps, and DFT finished it. No distortion of lower symmetry was looked for, except any that an order of spins or orbitals brings, so the crystal may be unstable against one.", "The hull is built from a list of measured and predicted phases of these elements, in the same method. Most of those were relaxed by a learned potential and then loosely by DFT, which in a few left the potential's cell as it was.", "In our tests the cohesive energies of 22 transition metals missed by 0.4 eV per atom on average, and a compound carries its elements' errors in proportion.", "The states at the Fermi level are averaged over about 0.1 eV.", "A label such as Y1 counts that element's sites, in the structure's order.", "The formation energy is relative to double hcp La, hcp Y (ferromagnetic in r²SCAN, unlike the real metal; the moments lower that metal by about 40 meV per Y atom) and hcp Mg.", "Our list of phases has no other structure of this formula, so none was compared."], "caution": "Some of these results are doubtful; see the notes after them.", "structure": {"cell": {"a": 5.322, "b": 19.504, "c": 10.839}, "sites": [["La", "8h", 0, 0.0476, 0.1183], ["Y", "4e", 0, 0.25, 0.1166], ["Y", "4e", 0, 0.25, 0.618], ["Mg", "8h", 0, 0.0653, 0.5999], ["Mg", "8h", 0, 0.1433, 0.8596], ["Mg", "8h", 0, 0.1566, 0.3672]], "relaxed_in": "r²SCAN", "before_relaxation": {"source": "a calculated one from the Alexandria database", "space_group": "Imma", "cell": {"a": 5.337, "b": 19.259, "c": 10.906}, "sites": [["La", "8h", 0, 0.0484, 0.1178], ["Y", "4e", 0, 0.25, 0.115], ["Y", "4e", 0, 0.25, 0.6164], ["Mg", "8h", 0, 0.0647, 0.5989], ["Mg", "8h", 0, 0.1439, 0.8589], ["Mg", "8h", 0, 0.1569, 0.3653]]}}, "values": {"formation_energy_eV_per_atom": -0.069, "energy_above_hull_meV_per_atom": 66, "cohesive_energy_eV_per_atom": 2.71, "band_gap_eV": 0.0, "states_at_fermi_level_per_eV_per_atom": 0.71, "unenhanced_sommerfeld_coefficient_mJ_per_K2_per_mol_of_atoms": 1.68, "density_g_per_cm3": 3.55, "volume_Å3_per_atom": 28.13, "magnetic_order": "ferromagnetic", "kind_of_order_is_decided_in_this_method": false, "net_moment_μB_per_formula_unit": 0.18, "dimensions_of_bonding": 3, "is_polar": false, "nearest_neighbours_Å": {"Mg–Mg": 3.09, "La–La": 3.17, "Y–Mg": 3.23}, "neighbours": {"La": "3 La (1 at 3.17 and 2 at 3.90 Å) and 10 Mg at 3.37 to 3.77 Å", "Y1": "8 Mg (4 at 3.23, 2 at 3.27 and 2 at 3.48 Å) and 2 Y at 3.68 Å", "Y2": "10 Mg at 3.27 to 3.61 Å and 4 Y (2 at 3.68 and 2 at 3.91 Å)", "Mg1": "5 Mg at 3.09 to 3.34 Å, 5 La (2 at 3.46, 2 at 3.58 and 1 at 3.77 Å) and 1 Y at 3.61 Å", "Mg2": "5 Mg (2 at 3.10, 1 at 3.20 and 2 at 3.57 Å), 4 Y (1 at 3.35, 2 at 3.39 and 1 at 3.48 Å) and 2 La at 3.37 and 3.73 Å", "Mg3": "4 Mg (1 at 3.09, 1 at 3.64 and 2 at 3.68 Å), 4 Y (2 at 3.23 and 2 at 3.27 Å) and 3 La (2 at 3.41 and 1 at 3.43 Å)"}, "shortest_distances_of_other_pairs_Å": {"La–Y": 3.95}, "lowest_mixture_of_other_formulas": [{"formula": "LaMg2", "space_group": "Fd-3m", "share_of_atoms": 0.6, "formation_energy_eV_per_atom": -0.15, "structure_is_from": "the Materials Project"}, {"formula": "YMg", "space_group": "Pm-3m", "share_of_atoms": 0.4, "formation_energy_eV_per_atom": -0.112, "structure_is_from": "the Materials Project"}], "energy_above_that_mixture_meV_per_atom": 66}, "notes_on_the_results": {"notes": ["The magnetic order is undecided, since the lowest states are too close to rank with confidence. DFT often gives a metal weak moments that the real one lacks, so this one's may not be real."]}, "run_times": {"relaxation_and_ground_state": ["The learned potential PET-MAD, first guess at the structure, which DFT may not use (20 atoms): 13 s on 4 vCPUs (AMD EPYC).", "r²SCAN single point, 2 runs (20 atoms): 23 s (64 k-points, light settings) and 64 s (24 k-points, spin-polarised) on 4 vCPUs (Intel Xeon).", "r²SCAN single point, 14 runs (spin-polarised): from 26 s (20 atoms, 64 k-points, light settings) to 6.9 min (40 atoms, 48 k-points, light settings) on 16 vCPUs (Intel Xeon), summing to 28 min.", "r²SCAN relaxation (20 atoms, 80 k-points, spin-polarised, 6 steps): 2.5 min on 16 vCPUs (Intel Xeon).", "r²SCAN single point with band energies (20 atoms, 192 k-points, bands at 90 k-points, spin-polarised): 2.9 min on 16 vCPUs (Intel Xeon).", "Together these used 9.1 vCPU-hours."]}}